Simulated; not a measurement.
{"formula": "MgGe2O5", "space_group": "P-1", "property": "relaxed structure and formation energy", "method": {"name": "r²SCAN", "program": "dft", "known_error": "On oxides and halides in our tests, it missed measured formation enthalpies by 0.07 eV per atom and volumes by 1% on average. Its competing phases and elements may have used any of our builds. Put on one zero, their energies agreed within 0.13 meV per atom in nine of ten, but about one magnetic run in fifty ended in another state."}, "notes": ["A learned potential took the relaxation's first steps, and DFT finished it. No distortion of lower symmetry was looked for, except any that an order of spins or orbitals brings, so the crystal may be unstable against one.", "The hull is built from a list of measured and predicted phases of these elements, in the same method. Most of those were relaxed by a learned potential and then loosely by DFT, which in a few left the potential's cell as it was.", "A label such as Ge1 counts that element's sites, in the structure's order.", "The formation energy is relative to hcp Mg, diamond Ge and O₂ molecules.", "The gap in r²SCAN is typically 20 to 30% too narrow, by our tests."], "caution": "Some of these results are doubtful; see the notes after them.", "structure": {"cell": {"a": 5.081, "b": 5.491, "c": 6.727, "alpha": 105.87, "beta": 97.64, "gamma": 111.55}, "sites": [["Mg", "2i", 0.3628, 0.7321, 0.2604], ["Ge", "1a", 0, 0, 0], ["Ge", "1b", 0, 0, 0.5], ["Ge", "2i", 0.3083, 0.678, 0.7593], ["O", "2i", 0.0087, 0.356, 0.1507], ["O", "2i", 0.1215, 0.9542, 0.2504], ["O", "2i", 0.2847, 0.8559, 0.5776], ["O", "2i", 0.3122, 0.359, 0.6218], ["O", "2i", 0.408, 0.1965, 0.0045]], "relaxed_in": "r²SCAN", "before_relaxation": {"source": "a guess, made by putting other elements into another crystal's structure, and relaxing or resizing it with learned potentials", "space_group": "P-1", "cell": {"a": 5.09, "b": 5.489, "c": 6.702, "alpha": 105.61, "beta": 97.54, "gamma": 111.64}, "sites": [["Mg", "2i", 0.3634, 0.7312, 0.2608], ["Ge", "1a", 0, 0, 0], ["Ge", "1b", 0, 0, 0.5], ["Ge", "2i", 0.3076, 0.6771, 0.7598], ["O", "2i", 0.01, 0.3558, 0.1512], ["O", "2i", 0.1218, 0.9529, 0.2499], ["O", "2i", 0.2847, 0.8567, 0.578], ["O", "2i", 0.3121, 0.3592, 0.6201], ["O", "2i", 0.4099, 0.1974, 0.0033]]}}, "values": {"formation_energy_eV_per_atom": -2.118, "energy_above_hull_meV_per_atom": 33, "cohesive_energy_eV_per_atom": 5.08, "band_gap_eV": 3.49, "gap_is_direct": false, "least_direct_gap_eV": 3.56, "density_g_per_cm3": 5.11, "volume_Å3_per_atom": 10.13, "magnetic_order": "none", "dimensions_of_bonding": 3, "is_polar": false, "nearest_neighbours_Å": {"Ge–O": 1.75, "Mg–O": 2.02}, "neighbours": {"Mg": "6 O at 2.02 to 2.30 Å [MgO₆ octahedron, uneven bonds, angles 73 to 111°; 1 more O at 2.94 Å]", "Ge1 and Ge2": "6 O at 1.83 to 1.96 Å [GeO₆ octahedron, angles 82 to 98°]", "Ge3": "4 O at 1.75 to 1.78 Å [GeO₄ tetrahedron, angles 101 to 126°]", "O1, O2 and O4": "2 Ge at 1.75 to 1.92 Å and 1 Mg at 2.02 to 2.03 Å", "O3": "2 Ge at 1.78 and 1.96 Å (131° apart) and 2 Mg at 2.16 and 2.19 Å", "O5": "2 Ge at 1.77 and 1.95 Å (121° apart) and 1 Mg at 2.30 Å"}, "shortest_distances_of_other_pairs_Å": {"Mg–Ge": 3.01, "Ge–Ge": 3.06, "Mg–Mg": 3.41}, "lowest_mixture_of_other_formulas": [{"formula": "MgGeO3", "space_group": "C2/c", "share_of_atoms": 0.625, "formation_energy_eV_per_atom": -2.351, "structure_is_from": "the Materials Project"}, {"formula": "GeO2", "space_group": "P4_2/mnm", "share_of_atoms": 0.375, "formation_energy_eV_per_atom": -1.818, "structure_is_from": "the Materials Project"}], "energy_above_that_mixture_meV_per_atom": 33}, "notes_on_the_results": {"notes": ["Through its 6 O, Mg shares edges with 1 Mg and 2 Ge, and corners with 8 Ge. Through its 6 O, Ge1 shares corners with 6 Mg and 6 Ge (Ge–O–Ge 112 to 132°). Through its 6 O, Ge2 shares edges with 4 Mg, and corners with 6 Ge (Ge–O–Ge 129 to 132°). Through its 4 O, Ge3 shares corners with 5 Mg and 4 Ge (Ge–O–Ge 112 to 131°).", "Learned potentials relaxed some other structures of this formula and put them higher, and DFT didn't calculate them, so one may still be lower. The nearest is in space group C2/c, and is estimated to lie about 55 meV per atom higher.", "The relaxed crystal is itself among the listed phases, one built by analogy.", "No moments survive from a start with parallel spins.", "The band gap is indirect, from a point near k = (0.12, 0.23, −0.24) to Γ. The least direct gap lies at Γ. Here k is in the reciprocal axes of the conventional cell."]}, "run_times": {"relaxation_and_ground_state": ["The learned potential PET-MAD, first guess at the structure, which DFT may not use (16 atoms): 15 s on 4 vCPUs (AMD EPYC).", "r²SCAN single point, 2 runs (16 atoms): 4 s (60 k-points, spin-polarised) and 7 s (280 k-points) on 16 vCPUs (AMD EPYC).", "r²SCAN relaxation (16 atoms, 60 k-points, 5 steps): 6 s on 16 vCPUs (AMD EPYC).", "r²SCAN single point with band energies (16 atoms, 60 k-points, bands at 203 k-points): 10 s on 16 vCPUs (AMD EPYC).", "r²SCAN single point with band energies, 2 runs (16 atoms, 60 k-points): 10 s (bands at 15 k-points) and 11 s (bands at 22 k-points) on 4 vCPUs (AMD EPYC).", "Together these used 9.6 vCPU-minutes."]}}